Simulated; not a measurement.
{"formula": "La6AuTe2", "space_group": "P-62m", "property": "relaxed structure and formation energy", "method": {"name": "r²SCAN+rVV10", "program": "dft", "known_error": "On compounds with a large volume per atom in our tests, it missed measured formation enthalpies by 0.06 eV per atom and volumes by 1.7% on average. Its competing phases and elements may have used any of our builds. Put on one zero, their energies agreed within 0.13 meV per atom in nine of ten, but about one magnetic run in fifty ended in another state."}, "notes": ["A learned potential took the relaxation's first steps, and DFT finished it. No distortion of lower symmetry was looked for, except any that an order of spins or orbitals brings, so the crystal may be unstable against one.", "The values with spin–orbit coupling rest on a further run, with no atom moved and the spins started along c. All the others leave it out.", "The hull is built from a list of measured and predicted phases of these elements, in the same method. Most of those were relaxed by a learned potential and then loosely by DFT, which in a few left the potential's cell as it was.", "In our tests the cohesive energies of 22 transition metals missed by 0.4 eV per atom on average, and a compound carries its elements' errors in proportion.", "The states at the Fermi level are averaged over about 0.1 eV.", "A label such as La1 counts that element's sites, in the structure's order.", "The formation energy is relative to double hcp La, fcc Au and trigonal Te.", "Our list of phases has no other structure of this formula, so none was compared."], "caution": "Some of these results are doubtful; see the notes after them.", "values": {"formation_energy_eV_per_atom": -1.009, "energy_above_hull_meV_per_atom": 19, "cohesive_energy_eV_per_atom": 4.81, "band_gap_eV": 0.0, "states_at_fermi_level_per_eV_per_atom": 0.84, "unenhanced_sommerfeld_coefficient_mJ_per_K2_per_mol_of_atoms": 1.98, "density_g_per_cm3": 7.52, "volume_Å3_per_atom": 31.54, "magnetic_order": "ferromagnetic", "kind_of_order_is_decided_in_this_method": false, "net_moment_μB_per_formula_unit": 1.59, "formation_energy_with_spin_orbit_eV_per_atom": -1.014, "band_gap_with_spin_orbit_eV": 0.0, "states_at_fermi_level_with_spin_orbit_per_eV_per_atom": 0.88, "dimensions_of_bonding": 3, "is_polar": false, "nearest_neighbours_Å": {"La–Au": 3.06, "La–Te": 3.37}, "neighbours": {"La1": "4 Te at 3.37 Å, 6 La (2 at 3.57 and 4 at 3.86 Å) and 1 Au at 3.74 Å", "La2": "2 Au at 3.06 Å (85° apart), 2 Te at 3.38 Å and 8 La (2 at 3.57, 4 at 3.86 and 2 at 3.89 Å)", "Au": "9 La (6 at 3.06 and 3 at 3.74 Å)", "Te": "9 La (6 at 3.37 and 3 at 3.38 Å)"}, "lowest_mixture_of_other_formulas": [{"formula": "La2Te", "space_group": "I4/mmm", "share_of_atoms": 0.667, "formation_energy_eV_per_atom": -1.236, "structure_is_from": "Alexandria"}, {"formula": "La2Au", "space_group": "Pnma", "share_of_atoms": 0.333, "formation_energy_eV_per_atom": -0.61, "structure_is_from": "the Materials Project"}], "energy_above_that_mixture_meV_per_atom": 19}, "structure": {"cell": {"a": 8.89, "c": 4.147}, "sites": [["La", "3f", 0.4204, 0, 0], ["La", "3g", 0.7473, 0, 0.5], ["Au", "1a", 0, 0, 0], ["Te", "2d", "1/3", "2/3", 0.5]], "relaxed_in": "r²SCAN+rVV10", "before_relaxation": {"source": "a calculated one from the Alexandria database", "space_group": "P-62m", "cell": {"a": 8.945, "c": 4.121}, "sites": [["La", "3f", 0.4218, 0, 0], ["La", "3g", 0.746, 0, 0.5], ["Au", "1a", 0, 0, 0], ["Te", "2d", "1/3", "2/3", 0.5]]}}, "notes_on_the_results": {"notes": ["Through its 4 Te, La1 shares edges with 8 La, and corners with 16 La (La–Te–La 70 to 142°). Through its 2 Te, La2 shares edges with 2 La, and corners with 12 La (La–Te–La 70 to 142°). That count leaves out Au.", "The relaxed crystal is itself among the listed phases, one from Alexandria.", "The magnetic order is undecided, since the lowest states are too close to rank with confidence. DFT often gives a metal weak moments that the real one lacks, so this one's may not be real.", "In its magnetic order, a distortion shifts atoms by up to 0.01 Å, which is averaged out in the structure that is given."]}, "run_times": {"relaxation_and_ground_state": ["The learned potential PET-MAD, first guess at the structure, which DFT may not use (9 atoms): 11 s on 4 vCPUs (AMD EPYC).", "r²SCAN+rVV10 single point, 4 runs (9 atoms): from 11 s (144 k-points, light settings) to 50 s (160 k-points, spin-polarised, light settings) on 4 vCPUs (AMD EPYC), summing to 2.6 min.", "r²SCAN+rVV10 single point, 6 runs (spin-polarised): from 30 s (9 atoms, 144 k-points, light settings) to 1.9 min (18 atoms, 72 k-points, light settings) on 16 vCPUs (AMD EPYC), summing to 7.3 min.", "r²SCAN+rVV10 relaxation, 7 runs (spin-polarised): from 55 s (9 atoms, 225 k-points, 6 steps) to 3.8 min (18 atoms, 216 k-points, 3 steps) on 16 vCPUs (AMD EPYC), summing to 17 min.", "r²SCAN+rVV10 single point with band energies (9 atoms, 432 k-points, bands at 144 k-points, spin-polarised): 2.0 min on 16 vCPUs (AMD EPYC).", "r²SCAN+rVV10 single point with density of states (9 atoms, 64 k-points, 512-point k-mesh for the density of states, spin-polarised): 58 s on 16 vCPUs (AMD EPYC).", "r²SCAN+rVV10+SOC single point with density of states (9 atoms, 64 k-points, 512-point k-mesh for the density of states): 2.1 min on 16 vCPUs (AMD EPYC).", "Together these used 8.0 vCPU-hours."]}}